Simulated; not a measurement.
{"material": "amorphous SiO₂/largely crystalline HfO₂ with an oxide layer of 50% Nd and 50% Sc", "family": "dipole layers between amorphous silica and largely crystalline hafnia", "design": {"dopant": "Sc", "codopant": "Nd", "share": 50}, "added_cations_1e14_per_cm2": {"Nd": 3.63, "Sc": 3.63}, "method": "Learned potentials made this structure. NEP89 quenched the two films, and PET-MAD relaxed them, and then, with every mass set to 25 u, melted the middle of the stack at 5000 K, held it at 3200 K for 4.5 ps, cooled it to 1400 K in 9 ps and then to 100 K, and relaxed it. r²SCAN in our DFT code at 500 eV (PAW, Γ point, dipole correction) then relaxed it for up to 12 steps, towards 0.12 eV/Å. Atoms tagged 0 stayed where the potentials put them, and those tagged 2 moved as one body. The undoped stacks' and crystalline oxides' values were calculated beforehand in our DFT code, with the same PAW files. A threshold shift is the vacuum step of a blank, which is the same stack with a layer of HfO₂, less this stack's. The learned potential is poor for open 4f shells, so it melted La in place of Nd, and only the DFT relaxation tells the two apart. There Nd is trivalent, with its 4f electrons held in the core, so their levels are left out of the gap.", "check_against_measurements": "This method missed its check: for six elements, differences between mean shifts were 0.32 V off, where 0.25 was allowed and predicting no change gives 0.44. That supports a large change's direction, and not its size. The other quantities are unchecked. No measured shift was compared for Nd. Measured with Sc alone, in other stacks: −0.05 V for a whole film of its oxide, with fixed charge taken out (Adachi et al., ECS Transactions 11(4), 157, 2007).", "limits": "There is no silicon channel, gate metal or fixed charge, and the layer was put at the interface by hand. The potentials have no explicit long-range electrostatics. PET-MAD's energies favour large dipoles more than r²SCAN's do, so it probably exaggerates differences between layers. The slab's free faces can set its gap. The melt's height is fixed by an assumed volume for each oxide, which the added thickness mostly repeats.", "note": "This is one small glass. Its step scatters from glass to glass by 0.6 to 1.2 V, depending on the layer, so only the mean of many is a prediction. A state's shares are as our DFT code divides it among the atoms, and another division would give other shares.", "caution": "Some of these results are doubtful; see the notes after them.", "zero_of_the_shifts": "The blank only adds HfO₂ to HfO₂, which should shift nothing, yet its vacuum step lies 0.26 ± 0.05 V from that of the stack with no layer, for an unknown cause. So the zero of these shifts is unsure by about that much, and those from the blank were mostly more negative than the measured ones.", "threshold_shift_of_all_cells_V": {"mean": -0.433, "standard_error": 0.063, "cells": 128, "mean_from_the_stack_with_no_layer": -0.168}, "r2SCAN": {"vacuum_step_hafnia_less_silica_eV": -0.392, "slab_gap_eV": 4.094, "highest_filled_state_shares": {"O": 0.96, "Si": 0.0, "Hf": 0.04, "Sc": 0.0, "Nd": 0.0}, "lowest_empty_state_shares": {"O": 0.25, "Si": 0.01, "Hf": 0.12, "Sc": 0.6, "Nd": 0.02}, "threshold_shift_V": -1.469, "largest_force_left_eV_per_angstrom": 0.076, "dopants": {"Nd": {"effective_coordination_number": 5.7, "oxygen_bond_angstrom": 2.428, "share_of_its_oxygens_on_Si": 0.52, "share_of_its_oxygens_on_Hf": 0.48}, "Sc": {"effective_coordination_number": 5.25, "oxygen_bond_angstrom": 2.09, "share_of_its_oxygens_on_Si": 0.4, "share_of_its_oxygens_on_Hf": 0.65}}, "Si_O_Si_bridges": 41, "oxygens_on_one_Si": 14, "O_O_bonds": 0}, "structure_from_the_learned_potentials": {"cell_angstrom": [10.5, 10.5, 29.0], "elements": "O O O O Si O Si O O O O O Si O O Si Si Si O Si Si O O O Si O Si O O Si O O O Si O O O O O Si Si O O Si O O O O O Si Si O O O O O O Si Si O Si O O O Si Si O O Si O O Si O Hf Hf O O O O O O O O O O O O Hf O O Hf Hf O O O Hf Hf O O Hf O Hf Hf O Hf Hf Hf Hf O O Hf O Hf O O O O O O O O O O Hf O O O O Hf Hf Hf Hf O O O O Hf O Hf O O Hf O O Sc O Sc O O O O Nd O O Nd O O O Sc Nd Sc O O Nd", "tags": "01001111001000010100011011110001001000001110110010001011111100011010110121211222221112211222122211121112112111222212111121112122211212222221211111111111111111111111", "positions_angstrom": [[7.958, 3.794, 7.647], [6.044, 8.507, 10.053], [5.118, 6.359, 5.347], [9.864, 5.05, 6.096], [2.902, 9.64, 9.575], [0.894, 2.85, 9.836], [6.348, 5.508, 14.737], [7.439, 9.918, 12.325], [9.252, 0.925, 7.799], [0.346, 1.408, 5.666], [7.918, 5.537, 14.256], [6.62, 9.999, 7.661], [1.799, 3.466, 8.61], [5.679, 4.941, 7.436], [5.818, 0.955, 5.488], [3.521, 9.006, 14.209], [1.825, 1.175, 6.343], [6.329, 6.94, 10.451], [1.164, 7.209, 6.554], [4.845, 2.131, 6.039], [5.746, 4.946, 5.803], [6.411, 3.538, 9.722], [5.852, 7.059, 14.957], [1.703, 10.051, 6.349], [0.958, 1.348, 10.468], [5.051, 5.986, 10.066], [2.42, 7.428, 11.924], [7.18, 3.83, 12.245], [5.318, 7.782, 7.677], [0.31, 5.913, 7.128], [3.46, 8.271, 6.002], [6.772, 4.738, 16.157], [8.858, 8.914, 8.828], [5.643, 9.071, 8.61], [2.708, 8.679, 10.886], [2.117, 8.838, 8.428], [7.311, 4.863, 5.339], [4.976, 3.59, 5.287], [1.847, 2.175, 7.631], [2.095, 8.552, 6.829], [9.021, 7.339, 9.396], [8.126, 2.343, 14.392], [5.952, 1.64, 11.579], [9.296, 1.217, 6.169], [6.593, 6.951, 12.028], [3.157, 4.079, 9.335], [4.357, 10.012, 8.928], [9.771, 6.56, 8.154], [7.578, 6.549, 9.488], [6.4, 3.652, 8.12], [5.002, 7.804, 6.077], [8.697, 2.614, 5.593], [9.58, 7.372, 10.911], [8.28, 0.032, 5.62], [10.242, 0.295, 10.062], [7.644, 0.508, 9.892], [4.518, 3.853, 11.497], [8.946, 0.003, 9.07], [7.351, 0.752, 11.469], [8.674, 8.042, 13.814], [6.719, 10.214, 6.024], [3.318, 1.574, 5.765], [5.481, 2.404, 7.549], [9.749, 3.969, 13.027], [8.43, 3.003, 12.961], [8.514, 4.124, 6.151], [2.314, 0.602, 9.924], [6.064, 8.851, 5.399], [6.034, 3.256, 11.259], [2.752, 5.974, 11.238], [1.253, 4.799, 7.861], [3.834, 5.014, 10.496], [6.406, 2.479, 21.889], [2.789, 2.401, 16.532], [7.871, 2.476, 23.282], [7.143, 2.192, 17.373], [5.247, 4.071, 19.907], [1.153, 5.979, 21.892], [1.154, 9.484, 21.889], [1.156, 2.482, 21.899], [9.129, 9.492, 21.692], [3.917, 7.733, 23.648], [1.4, 1.984, 15.022], [1.966, 2.505, 18.477], [1.036, 1.326, 12.056], [6.723, 4.225, 23.711], [3.88, 9.493, 21.693], [8.706, 1.677, 16.214], [10.373, 4.424, 19.991], [3.916, 4.231, 23.659], [5.293, 7.727, 22.183], [7.876, 5.976, 23.281], [4.482, 2.83, 17.724], [1.478, 7.732, 23.701], [9.132, 2.48, 21.7], [5.287, 0.729, 22.181], [3.671, 2.639, 19.623], [2.367, 6.299, 18.349], [0.332, 8.647, 16.669], [0.037, 0.732, 22.184], [1.875, 4.297, 16.442], [1.242, 4.484, 18.533], [0.558, 3.882, 14.695], [6.729, 7.727, 23.707], [6.433, 7.488, 18.027], [4.113, 9.457, 19.512], [7.876, 9.481, 23.278], [1.268, 10.285, 15.774], [2.92, 0.43, 16.812], [2.294, 9.15, 19.005], [2.626, 5.979, 23.278], [6.403, 9.478, 21.893], [2.624, 2.48, 23.286], [9.163, 4.231, 23.655], [9.642, 3.581, 16.285], [1.472, 0.729, 23.71], [4.665, 0.832, 19.935], [2.924, 8.325, 15.552], [4.919, 7.683, 19.999], [10.287, 5.999, 17.842], [9.163, 0.729, 23.656], [4.194, 2.124, 15.099], [10.313, 0.763, 16.849], [8.815, 5.459, 16.336], [6.72, 0.729, 23.707], [2.664, 4.38, 19.944], [3.914, 0.732, 23.655], [1.475, 4.233, 23.713], [0.041, 7.732, 22.179], [6.254, 3.948, 17.976], [1.042, 7.799, 18.328], [0.04, 4.229, 22.187], [7.597, 7.396, 19.531], [9.13, 5.982, 21.695], [9.168, 7.733, 23.648], [3.883, 5.977, 21.695], [2.625, 9.484, 23.276], [3.881, 2.484, 21.701], [5.288, 4.226, 22.186], [5.388, 9.213, 17.902], [6.404, 5.975, 21.896], [9.088, 6.064, 19.632], [2.22, 4.277, 13.724], [8.023, 7.372, 16.734], [9.474, 6.322, 13.083], [10.364, 5.828, 14.926], [9.018, 8.906, 15.669], [10.205, 10.103, 14.483], [8.598, 1.72, 11.94], [10.454, 7.585, 19.966], [7.686, 10.357, 15.901], [5.461, 0.496, 16.272], [5.045, 4.782, 14.176], [5.045, 9.585, 14.212], [3.316, 5.949, 15.089], [2.468, 10.2, 13.884], [3.54, 7.712, 13.113], [7.969, 4.923, 18.354], [6.61, 8.337, 13.432], [3.098, 2.109, 13.137], [3.99, 5.872, 19.602], [0.981, 7.456, 12.646], [5.234, 5.87, 17.935], [10.143, 9.56, 12.373]]}, "structure_after_r2SCAN": {"cell_angstrom": [10.5, 10.5, 29.0], "elements": "O O O O Si O Si O O O O O Si O O Si Si Si O Si Si O O O Si O Si O O Si O O O Si O O O O O Si Si O O Si O O O O O Si Si O O O O O O Si Si O Si O O O Si Si O O Si O O Si O Hf Hf O O O O O O O O O O O O Hf O O Hf Hf O O O Hf Hf O O Hf O Hf Hf O Hf Hf Hf Hf O O Hf O Hf O O O O O O O O O O Hf O O O O Hf Hf Hf Hf O O O O Hf O Hf O O Hf O O Sc O Sc O O O O Nd O O Nd O O O Sc Nd Sc O O Nd", "tags": "01001111001000010100011011110001001000001110110010001011111100011010110121211222221112211222122211121112112111222212111121112122211212222221211111111111111111111111", "positions_angstrom": [[7.958, 3.794, 7.647], [6.053, 8.508, 10.047], [5.118, 6.359, 5.347], [9.864, 5.05, 6.096], [2.907, 9.664, 9.555], [0.872, 2.85, 9.815], [6.614, 5.535, 14.664], [7.664, 9.963, 12.292], [9.252, 0.925, 7.799], [0.346, 1.408, 5.666], [8.159, 5.594, 14.107], [6.62, 9.999, 7.661], [1.799, 3.466, 8.61], [5.679, 4.941, 7.436], [5.818, 0.955, 5.488], [3.791, 8.994, 14.128], [1.825, 1.175, 6.343], [6.363, 6.95, 10.464], [1.164, 7.209, 6.554], [4.845, 2.131, 6.039], [5.746, 4.946, 5.803], [6.442, 3.518, 9.713], [6.128, 7.074, 14.987], [1.703, 10.051, 6.349], [0.968, 1.355, 10.46], [5.118, 5.956, 10.072], [2.552, 7.46, 11.885], [7.297, 3.874, 12.193], [5.318, 7.782, 7.677], [0.31, 5.913, 7.128], [3.46, 8.271, 6.002], [7.12, 4.684, 15.999], [8.858, 8.914, 8.828], [5.643, 9.071, 8.61], [2.785, 8.731, 10.872], [2.117, 8.838, 8.428], [7.311, 4.863, 5.339], [4.976, 3.59, 5.287], [1.847, 2.175, 7.631], [2.095, 8.552, 6.829], [9.043, 7.348, 9.391], [8.418, 2.387, 14.263], [6.049, 1.656, 11.62], [9.296, 1.217, 6.169], [6.66, 6.991, 12.028], [3.167, 4.064, 9.342], [4.357, 10.012, 8.928], [9.771, 6.56, 8.154], [7.608, 6.564, 9.496], [6.4, 3.652, 8.12], [5.002, 7.804, 6.077], [8.697, 2.614, 5.593], [9.66, 7.381, 10.878], [8.28, 0.032, 5.62], [10.264, 0.277, 10.054], [7.648, 0.518, 9.859], [4.578, 3.829, 11.484], [8.957, -0.0, 9.07], [7.468, 0.798, 11.447], [8.933, 8.069, 13.695], [6.719, 10.214, 6.024], [3.318, 1.574, 5.765], [5.481, 2.404, 7.549], [9.949, 4.019, 12.833], [8.615, 3.076, 12.831], [8.514, 4.124, 6.151], [2.316, 0.63, 9.864], [6.064, 8.851, 5.399], [6.118, 3.272, 11.268], [2.809, 6.008, 11.17], [1.253, 4.799, 7.861], [3.884, 4.998, 10.492], [6.795, 2.503, 21.648], [3.162, 2.414, 16.298], [8.26, 2.501, 23.041], [7.479, 2.152, 17.224], [5.606, 4.081, 19.695], [1.542, 6.004, 21.652], [1.542, 9.508, 21.648], [1.544, 2.507, 21.658], [9.518, 9.517, 21.451], [4.306, 7.757, 23.407], [1.715, 1.983, 14.845], [2.336, 2.527, 18.235], [1.112, 1.305, 12.036], [7.112, 4.249, 23.47], [4.269, 9.518, 21.452], [9.035, 1.673, 16.067], [10.754, 4.448, 19.764], [4.304, 4.255, 23.418], [5.682, 7.752, 21.942], [8.264, 6.0, 23.04], [4.863, 2.817, 17.486], [1.867, 7.756, 23.46], [9.52, 2.504, 21.459], [5.676, 0.754, 21.94], [4.037, 2.655, 19.392], [2.745, 6.287, 18.068], [0.641, 8.684, 16.538], [0.426, 0.756, 21.943], [2.231, 4.313, 16.189], [1.598, 4.484, 18.3], [0.841, 3.866, 14.475], [7.117, 7.751, 23.466], [6.747, 7.521, 17.775], [4.485, 9.486, 19.271], [8.264, 9.505, 23.037], [1.577, 10.302, 15.635], [3.286, 0.448, 16.607], [2.673, 9.138, 18.782], [3.014, 6.004, 23.037], [6.791, 9.503, 21.652], [3.013, 2.505, 23.046], [9.552, 4.255, 23.414], [10.003, 3.563, 16.117], [1.86, 0.754, 23.47], [5.038, 0.86, 19.692], [3.156, 8.3, 15.442], [5.293, 7.712, 19.736], [10.642, 6.016, 17.619], [9.551, 0.753, 23.416], [4.524, 2.094, 14.847], [10.639, 0.776, 16.716], [9.144, 5.438, 16.165], [7.109, 0.754, 23.466], [3.03, 4.396, 19.703], [4.302, 0.756, 23.414], [1.864, 4.258, 23.472], [0.429, 7.756, 21.939], [6.637, 3.932, 17.824], [1.421, 7.789, 18.113], [0.428, 4.253, 21.946], [7.944, 7.39, 19.258], [9.519, 6.006, 21.455], [9.556, 7.758, 23.408], [4.272, 6.001, 21.454], [3.013, 9.508, 23.036], [4.269, 2.508, 21.46], [5.676, 4.25, 21.946], [5.736, 9.274, 17.646], [6.793, 5.999, 21.655], [9.45, 6.094, 19.406], [2.482, 4.26, 13.505], [8.384, 7.35, 16.542], [9.724, 6.335, 12.953], [10.664, 5.805, 14.742], [9.344, 8.922, 15.549], [10.531, 10.099, 14.349], [8.714, 1.811, 11.781], [10.836, 7.601, 19.744], [8.0, 10.368, 15.702], [5.816, 0.574, 16.109], [5.294, 4.836, 14.118], [5.32, 9.547, 14.179], [3.547, 5.944, 14.969], [2.802, 10.216, 13.743], [3.724, 7.693, 13.03], [8.37, 4.855, 18.18], [6.872, 8.348, 13.438], [3.28, 2.026, 12.991], [4.347, 5.894, 19.362], [1.112, 7.522, 12.583], [5.609, 5.86, 17.733], [10.225, 9.528, 12.275]]}, "notes_on_the_results": {"known_limit": "Where our DFT code holds a lanthanide's 4f shell in the core, it uses pslibrary's PAW files with an added f projector. That projector was set by agreement with VASP, so a repeat in VASP isn't wholly independent. "}, "run_times": ["melt and quench of 2 cells with the learned potential PET-MAD, 64 runs (164 atoms): 2,202 to 6,378 s each on 4 vCPUs (AMD EPYC, Intel Xeon).", "r²SCAN relaxation in our DFT code, 128 runs (164 atoms): 132 to 704 s each on 16 vCPUs (AMD EPYC, Intel Xeon).", "HSE06 single point in our DFT code, 4 runs (164 atoms): 435 to 778 s each on 16 vCPUs (AMD EPYC)."]}